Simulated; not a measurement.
{"formula": "Cs3Cd2Br5Cl2", "space_group": "I4/mmm", "property": "electric field gradients and quadrupole couplings", "method": {"name": "r²SCAN+rVV10", "program": "dft", "known_error": "In our tests on 74 crystals, 83 quadrupole couplings of various elements lay typically 10% from the measured ones, and within 25% four times in five, though small ones can be far off."}, "notes": ["The gradients are for atoms at rest. Vzz is the tensor's principal value of largest size. A coupling is the size of eQVzz/h, for the isotope's tabulated quadrupole moment Q (Stone, IAEA, INDC(NDS)-0833, 2021). A site's number counts its element's sites in the structure's order.", "The remaining notes are on the crystal's structure and ground state.", "The gap of a halide in r²SCAN+rVV10 is typically 25 to 35% too narrow, by our tests."], "structure": {"cell": {"a": 5.49, "c": 27.762}, "sites": [["Cs", "2a", 0, 0, 0], ["Cs", "4e", 0, 0, 0.1837], ["Cd", "4e", 0, 0, 0.3989], ["Br", "2b", 0, 0, 0.5], ["Br", "8g", 0, 0.5, 0.0957], ["Cl", "4e", 0, 0, 0.3064]], "relaxed_in": "r²SCAN+rVV10", "starting_structure": "a calculated one from the Alexandria database"}, "values": {"sites": {"Cs1": {"Vzz_1e21_V_per_m2": 1.01, "asymmetry": 0.0, "isotope": "133Cs", "quadrupole_coupling_size_MHz": 0.084, "highest_NQR_line_MHz": 0.018}, "Cs2": {"Vzz_1e21_V_per_m2": -3.11, "asymmetry": 0.0, "isotope": "133Cs", "quadrupole_coupling_size_MHz": 0.258, "highest_NQR_line_MHz": 0.055}, "Cd": {"Vzz_1e21_V_per_m2": -2.91, "asymmetry": 0.0}, "Br1": {"Vzz_1e21_V_per_m2": 26.7, "asymmetry": 0.0, "isotope": "79Br", "quadrupole_coupling_size_MHz": 200, "highest_NQR_line_MHz": 99.8}, "Br2": {"Vzz_1e21_V_per_m2": 25.3, "asymmetry": 0.06, "isotope": "79Br", "quadrupole_coupling_size_MHz": 189, "highest_NQR_line_MHz": 94.5}, "Cl": {"Vzz_1e21_V_per_m2": 8.0, "asymmetry": 0.0, "Vzz_axis": "along c (towards a neighbouring Cd)", "isotope": "35Cl", "quadrupole_coupling_size_MHz": 15.8, "highest_NQR_line_MHz": 7.9}}}, "ground_state": {"method": "r²SCAN+rVV10", "program": "dft", "energy_above_hull_meV_per_atom": 31, "magnetic_order": "none"}, "notes_on_the_results": {"notes": ["By Löwdin's projections, Cl's p orbital along the axis of Vzz holds 1.80 electrons, and the two across it 1.90 each on average. These counts move charge from anions to cations, so they compare only between sites with like neighbours, and to about 0.03 electron. In our tests an imbalance of under 0.2 electron followed the gradient poorly."]}, "run_times": {"this_property": ["r²SCAN+rVV10 single point with electric field gradients (12 atoms, 100 k-points): 17 s on 4 vCPUs (Intel Xeon).", "r²SCAN+rVV10 single point (12 atoms, 100 k-points): 23 s on 4 vCPUs (Intel Xeon).", "Together these used 2.7 vCPU-minutes."]}}